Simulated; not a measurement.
{"formula": "MnCoGa2", "space_group": "P4/mmm", "property": "plasma frequency and Fermi velocity", "method": {"name": "r²SCAN", "program": "The DFT code and BoltzTraP2 26.3.1", "known_error": "In our tests on 28 metals, its plasma frequencies missed the measured ones by 13% in the median and were mostly too high, most of all in the magnets Fe and FeSn, at 1.7 and 2.6 times the measured."}, "notes": ["BoltzTraP2 interpolated the bands from 360 irreducible k-points. The sums over the Fermi surface are at 300 K, without spin–orbit coupling. The plasma frequency is Drude's, unscreened. All electrons are taken to have one mean free path λ, which isn't calculated. Correlations that make electrons heavier are left out.", "These are the figures of the magnetic order that is given, and can change much with that order.", "The remaining notes are on the crystal's structure and ground state.", "r²SCAN puts the magnetic metals Cr, Fe and Co too low in energy beside many of their compounds, so one that has been made can seem unstable, most of all where that element is among its competing phases.", "r²SCAN can give a metal moments that are too large, or that the real one lacks, and can choose the wrong order."], "values": {"plasma_frequency_eV": 4.79, "rms_fermi_velocity_1e5_m_per_s": 5.38, "resistivity_times_mean_free_path_1e-16_ohm_m2": 12.3, "lowest_plasma_frequency_eV": 4.33, "highest_plasma_frequency_eV": 5.6, "resistivity_times_mean_free_path_along_best_axis_1e-16_ohm_m2": 9.19, "resistivity_times_mean_free_path_along_worst_axis_1e-16_ohm_m2": 14.8, "spin_polarisation_of_current_percent": 0}, "structure": {"cell": {"a": 2.808, "c": 6.494}, "sites": [["Mn", "1a", 0, 0, 0], ["Co", "1b", 0, 0, 0.5], ["Ga", "2h", 0.5, 0.5, 0.2746]], "relaxed_in": "r²SCAN", "starting_structure": "a calculated one from the Alexandria database"}, "ground_state": {"method": "r²SCAN", "program": "dft", "energy_above_hull_meV_per_atom": 49, "magnetic_order": "ferrimagnetic"}, "notes_on_the_results": {"notes": ["The plasma frequency is 4.33 eV in the ab plane and 5.60 along c, with a root mean square of 4.79.", "The resistivity times λ is 14.8 × 10⁻¹⁶ Ω m² in the ab plane and 9.19 along c, with a harmonic mean of 12.3.", "The mean plasma frequency is 3.39 eV for the majority spin and 3.39 eV for the minority spin, which add in squares. In these sums the two spins have 0.17 and 0.22 states per eV and atom, with root-mean-square velocities of 5.70 and 5.10 × 10⁵ m/s. With one relaxation time, the current's spin polarisation is 0%."]}, "run_times": {"this_property": ["r²SCAN single point with band energies, 3 runs (4 atoms, 4,046 k-points, spin-polarised): from 7 s (bands at 147 k-points) to 10 s (bands at 360 k-points) on 16 vCPUs (AMD EPYC), summing to 26 s.", "BoltzTraP2, band interpolation and Boltzmann transport, 2 runs (4 atoms): 10 s (7 bands, 147 irreducible k-points) and 13 s (8 bands, 360 irreducible k-points) on 4 vCPUs (AMD EPYC).", "Together these used 8.5 vCPU-minutes."]}}